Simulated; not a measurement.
{"material": "amorphous Sn₀.₉Al₀.₁O₁.₉₅ on GaN", "family": "amorphous insulators on GaN and silicon carbide", "design": {"channel": "GaN", "host": "Sn", "guest": "Al", "share": 0.1, "nitrogen": 0}, "what": "one cell of amorphous Sn₀.₉Al₀.₁O₁.₉₅", "formula": "Al4Sn34O74", "method": "Quenched from the melt with the learned potential PET-MAD, which also gave the vibrations, and relaxed with its cell in r²SCAN (our DFT code). The gap with vibrations is from one snapshot, so its difference from the gap at rest is noisy. A gap is at Γ. It passes over one filled level for every 20 anions, and up to as many empty ones that are spread over fewer than ten atoms. The optical permittivity is from r²SCAN in VASP.", "check_against_measurements": {"summary": "Barriers for holes were compared with 18 photoemission values from three groups, mostly of simple oxides on GaN. A change of insulator within one group's values was 0.63 eV off, against 1.03 eV for predicting no change, but among the metal oxides alone it was hardly better than predicting no change. Barriers for electrons failed the same check (1.6 eV off, no better than no change), and oxynitrides, the interface's own dipole and the other properties are unchecked.", "properties": {"barrier for holes": {"bar": "missed, with an error in a change of 0.63 eV, where 0.5 was allowed and predicting no change gives 1.03", "least_change_taken_as_resolved": "0.65 eV"}}, "failed": {"barrier for electrons": "an error in a change of 1.63 eV, against a bar of 0.50 and 1.60 for predicting no change"}}, "known_limit": "Against 12 measured cases on GaN and SiC, ten of this method's conduction edges were within about 0.8 eV, as often high as low. MgO's was about 3 eV too low, and that of an oxide of Al and Ti 1.5 eV too high. So a change in the barrier for electrons between insulators was no better than predicting none.", "caveats": ["By our own rule, a cell is partly crystallised if its cations' strongest Bragg peak is over half a perfect crystal's. Glassy ones have 0.15 to 0.4 of it, and some lie between.", "The hybrid's gaps of these glasses can miss those of real films by about 2 eV either way. Silica's is 9.9 eV against a measured 8.9 (Afanas'ev and Stesmans, 2000), and MgO's barriers on GaN are 2.3 eV for holes and 0.1 for electrons, against a measured 1.2 and 2.8 (Supardan and colleagues, 2019)."], "quench_ps": 14.4, "partly_crystallised": false, "density_g_cm3": 5.819, "optical_permittivity_zz": 3.885, "gap_ev": {"r2scan": 1.615, "hse06": 2.608, "dielectric_dependent_pbe0": 3.408, "dielectric_dependent_pbe0_with_vibrations": 3.229}, "cations": {"Al": {"anions_around": 4.75, "median_bond_angstrom": 1.81}, "Sn": {"anions_around": 5.706, "median_bond_angstrom": 2.062}}, "largest_force_left_ev_angstrom": 0.039, "structure_from_learned_potential": {"lattice_angstrom": [[11.532, 0.0, 0.0], [0.0, 11.532, 0.0], [0.0, 0.0, 11.532]], "sites_fractional": [["O", 0.3102, 0.8867, 0.8485], ["O", 0.3296, 0.3129, 0.9696], ["O", 0.8865, 0.7611, 0.3776], ["Sn", 0.3028, 0.7457, 0.2468], ["O", 0.1938, 0.0875, 0.4867], ["Sn", 0.8204, 0.7787, 0.1753], ["Sn", 0.2312, 0.2641, 0.0943], ["O", 0.3302, 0.1301, 0.7958], ["O", 0.5004, 0.6926, 0.9733], ["O", 0.7689, 0.0984, 0.6416], ["O", 0.2892, 0.7287, 0.418], ["O", 0.491, 0.7681, 0.2368], ["O", 0.7141, 0.7344, 0.5228], ["O", 0.7, 0.3981, 0.8241], ["O", 0.0329, 0.7107, 0.7739], ["Sn", 0.6431, 0.8014, 0.8881], ["Sn", 0.4412, 0.2037, 0.2862], ["Sn", 0.8189, 0.0556, 0.2742], ["O", 0.4452, 0.0543, 0.1828], ["Sn", 0.1459, 0.5926, 0.8117], ["O", 0.4005, 0.3315, 0.4188], ["Sn", 0.6478, 0.3849, 0.1488], ["Sn", 0.4331, 0.9918, 0.7868], ["Sn", 0.7376, 0.2615, 0.71], ["O", 0.1011, 0.0269, 0.2601], ["O", 0.3538, 0.5027, 0.6001], ["O", 0.9391, 0.7051, 0.076], ["O", 0.3042, 0.2715, 0.6319], ["Sn", 0.2069, 0.1099, 0.6609], ["O", 0.8104, 0.3692, 0.2192], ["O", 0.478, 0.5541, 0.404], ["O", 0.85, 0.3285, 0.5781], ["Al", 0.3588, 0.6134, 0.4872], ["O", 0.7015, 0.5287, 0.0498], ["O", 0.0457, 0.2095, 0.9901], ["O", 0.5474, 0.979, 0.6539], ["Sn", 0.0311, 0.8787, 0.3332], ["O", 0.6171, 0.2647, 0.5653], ["Sn", 0.6309, 0.093, 0.5259], ["O", 0.0966, 0.308, 0.1927], ["O", 0.1247, 0.7709, 0.2219], ["Al", 0.567, 0.3269, 0.8757], ["O", 0.3128, 0.9691, 0.6354], ["O", 0.5293, 0.5086, 0.1837], ["O", 0.6916, 0.7805, 0.0563], ["Sn", 0.0081, 0.3193, 0.8537], ["Sn", 0.1146, 0.1775, 0.3561], ["Sn", 0.2829, 0.9006, 0.4805], ["Al", 0.0774, 0.7648, 0.0702], ["O", 0.1161, 0.862, 0.4783], ["O", 0.543, 0.9386, 0.9077], ["O", 0.7403, 0.1629, 0.3953], ["Sn", 0.4664, 0.5766, 0.7196], ["O", 0.778, 0.6572, 0.8472], ["Sn", 0.299, 0.3152, 0.8051], ["Sn", 0.3358, 0.7526, 0.9459], ["O", 0.9025, 0.9808, 0.4113], ["O", 0.5933, 0.5044, 0.6285], ["O", 0.584, 0.3011, 0.2862], ["O", 0.943, 0.2088, 0.3193], ["O", 0.9322, 0.4616, 0.7774], ["O", 0.6817, 0.9343, 0.4852], ["O", 0.6904, 0.9346, 0.2483], ["O", 0.3232, 0.8402, 0.0975], ["Sn", 0.2543, 0.9952, 0.1579], ["Sn", 0.8044, 0.5024, 0.9125], ["O", 0.7003, 0.4558, 0.4162], ["O", 0.9169, 0.9865, 0.9089], ["O", 0.9016, 0.8764, 0.6185], ["O", 0.1016, 0.3095, 0.4693], ["O", 0.1711, 0.686, 0.9711], ["Sn", 0.2418, 0.3915, 0.5236], ["O", 0.9204, 0.4782, 0.4174], ["Sn", 0.547, 0.4121, 0.4921], ["O", 0.8857, 0.208, 0.793], ["Sn", 0.8726, 0.7332, 0.7192], ["O", 0.5052, 0.0872, 0.4015], ["O", 0.2543, 0.5121, 0.3983], ["Sn", 0.3792, 0.4789, 0.2759], ["O", 0.1261, 0.4917, 0.6338], ["O", 0.4299, 0.7031, 0.5927], ["O", 0.4513, 0.4142, 0.8096], ["O", 0.3106, 0.9191, 0.3044], ["Sn", 0.0779, 0.0384, 0.9333], ["O", 0.0755, 0.0269, 0.7524], ["O", 0.2648, 0.1641, 0.2563], ["Sn", 0.5667, 0.815, 0.58], ["O", 0.914, 0.3902, 0.9933], ["Sn", 0.8205, 0.3227, 0.396], ["O", 0.7234, 0.6586, 0.257], ["O", 0.5685, 0.7296, 0.7473], ["O", 0.2314, 0.0997, 0.0244], ["O", 0.7672, 0.8664, 0.7821], ["O", 0.9161, 0.917, 0.1969], ["Sn", 0.5834, 0.6606, 0.13], ["Sn", 0.9347, 0.2738, 0.1313], ["Sn", 0.5211, 0.9357, 0.2936], ["Sn", 0.7926, 0.6101, 0.4222], ["O", 0.4634, 0.8742, 0.4505], ["Al", 0.8203, 0.8672, 0.4841], ["O", 0.5847, 0.3012, 0.0208], ["O", 0.5946, 0.2037, 0.7919], ["O", 0.3201, 0.6295, 0.8113], ["O", 0.8278, 0.1414, 0.1257], ["O", 0.1143, 0.9127, 0.0427], ["O", 0.3663, 0.3355, 0.1853], ["Sn", 0.9621, 0.4625, 0.5932], ["O", 0.8777, 0.6133, 0.5915], ["O", 0.1358, 0.2443, 0.7627], ["Sn", 0.8818, 0.0126, 0.7439], ["O", 0.3139, 0.5964, 0.1692], ["O", 0.1554, 0.4328, 0.8722]]}, "structure_after_r2scan": {"lattice_angstrom": [[11.369, 0.157, 0.226], [0.157, 11.495, -0.19], [0.226, -0.19, 11.644]], "sites_fractional": [["O", 0.2561, 0.9116, 0.8549], ["O", 0.3666, 0.2959, 0.9524], ["O", 0.901, 0.7545, 0.395], ["Sn", 0.3128, 0.7485, 0.2404], ["O", 0.2128, 0.0918, 0.4772], ["Sn", 0.8139, 0.7861, 0.1704], ["Sn", 0.2612, 0.2553, 0.0844], ["O", 0.2949, 0.1382, 0.7956], ["O", 0.5026, 0.681, 0.9738], ["O", 0.756, 0.0994, 0.6465], ["O", 0.2943, 0.7348, 0.4104], ["O", 0.4965, 0.7698, 0.233], ["O", 0.7114, 0.735, 0.5156], ["O", 0.6814, 0.4006, 0.8319], ["O", 0.031, 0.7066, 0.7857], ["Sn", 0.631, 0.7828, 0.888], ["Sn", 0.4486, 0.2032, 0.2893], ["Sn", 0.831, 0.0529, 0.2818], ["O", 0.4837, 0.0637, 0.1845], ["Sn", 0.1552, 0.5966, 0.8185], ["O", 0.3926, 0.3328, 0.4158], ["Sn", 0.6604, 0.385, 0.1593], ["Sn", 0.3991, 0.9954, 0.7769], ["Sn", 0.7131, 0.2652, 0.715], ["O", 0.0984, 0.0238, 0.2734], ["O", 0.3467, 0.5148, 0.6016], ["O", 0.9411, 0.7071, 0.0757], ["O", 0.3137, 0.2771, 0.6282], ["Sn", 0.1967, 0.1292, 0.6463], ["O", 0.8227, 0.3597, 0.2203], ["O", 0.4752, 0.552, 0.4028], ["O", 0.8445, 0.3288, 0.5839], ["Al", 0.3545, 0.6206, 0.4874], ["O", 0.7145, 0.5275, 0.0596], ["O", 0.0515, 0.181, 0.9655], ["O", 0.5355, 0.9795, 0.6624], ["Sn", 0.032, 0.8699, 0.3445], ["O", 0.6061, 0.2661, 0.5688], ["Sn", 0.6288, 0.0961, 0.5267], ["O", 0.109, 0.3041, 0.1648], ["O", 0.1333, 0.7769, 0.2205], ["Al", 0.5371, 0.3282, 0.899], ["O", 0.2986, 0.9734, 0.6347], ["O", 0.5333, 0.5083, 0.1875], ["O", 0.6847, 0.7861, 0.0559], ["Sn", 0.9943, 0.2927, 0.8478], ["Sn", 0.1258, 0.1782, 0.357], ["Sn", 0.2864, 0.9086, 0.4738], ["Al", 0.0776, 0.7701, 0.0737], ["O", 0.1187, 0.8729, 0.4846], ["O", 0.4781, 0.8888, 0.8877], ["O", 0.7448, 0.1669, 0.3972], ["Sn", 0.4694, 0.5779, 0.7111], ["O", 0.7753, 0.6526, 0.8569], ["Sn", 0.3005, 0.3268, 0.7982], ["Sn", 0.3401, 0.7738, 0.9356], ["O", 0.9009, 0.9787, 0.4219], ["O", 0.5933, 0.4965, 0.6144], ["O", 0.5855, 0.3112, 0.3003], ["O", 0.9569, 0.2103, 0.3203], ["O", 0.9286, 0.4471, 0.7849], ["O", 0.68, 0.9347, 0.4915], ["O", 0.7012, 0.9307, 0.2545], ["O", 0.3293, 0.8448, 0.0938], ["Sn", 0.2346, 0.9894, 0.1576], ["Sn", 0.8007, 0.4921, 0.9113], ["O", 0.7091, 0.4589, 0.4078], ["O", 0.9423, 0.9506, 0.8847], ["O", 0.8929, 0.8737, 0.6279], ["O", 0.1071, 0.3063, 0.4762], ["O", 0.1787, 0.6939, 0.9729], ["Sn", 0.2408, 0.3993, 0.5277], ["O", 0.9303, 0.4767, 0.4278], ["Sn", 0.551, 0.4079, 0.4751], ["O", 0.8571, 0.1973, 0.8038], ["Sn", 0.8712, 0.7376, 0.7348], ["O", 0.5038, 0.0918, 0.409], ["O", 0.2485, 0.5177, 0.4037], ["Sn", 0.3759, 0.4793, 0.2774], ["O", 0.1213, 0.5009, 0.637], ["O", 0.4273, 0.7104, 0.5902], ["O", 0.4449, 0.4324, 0.8113], ["O", 0.3199, 0.9272, 0.2967], ["Sn", 0.1044, 0.0105, 0.9047], ["O", 0.0628, 0.0517, 0.731], ["O", 0.2719, 0.1615, 0.2509], ["Sn", 0.5632, 0.8176, 0.5798], ["O", 0.9104, 0.3716, 0.9907], ["Sn", 0.8332, 0.3237, 0.4001], ["O", 0.732, 0.6626, 0.2587], ["O", 0.5783, 0.7177, 0.7367], ["O", 0.2542, 0.0914, 0.0267], ["O", 0.7508, 0.8698, 0.7971], ["O", 0.9249, 0.9075, 0.2083], ["Sn", 0.5894, 0.6552, 0.1277], ["Sn", 0.9473, 0.26, 0.1214], ["Sn", 0.5252, 0.9387, 0.2935], ["Sn", 0.8009, 0.6103, 0.422], ["O", 0.4663, 0.879, 0.4487], ["Al", 0.82, 0.8633, 0.4927], ["O", 0.5994, 0.3026, 0.0309], ["O", 0.5671, 0.2106, 0.7997], ["O", 0.3235, 0.6563, 0.8005], ["O", 0.8443, 0.1271, 0.1307], ["O", 0.1074, 0.9201, 0.05], ["O", 0.3787, 0.333, 0.1823], ["Sn", 0.9566, 0.4624, 0.6054], ["O", 0.8684, 0.6137, 0.6076], ["O", 0.1208, 0.2759, 0.7293], ["Sn", 0.8744, 0.0165, 0.7466], ["O", 0.3146, 0.5929, 0.1709], ["O", 0.1748, 0.4379, 0.8759]]}, "run_times": ["r²SCAN and HSE06 on the channel's crystal in our DFT code (4 atoms): 11 s on 16 vCPUs (Intel Xeon).", "melt, quench and vibrations of the glass with PET-MAD, 6 runs (112 atoms): 1,582 to 2,910 s each on 4 vCPUs (AMD EPYC, Intel Xeon).", "r²SCAN relaxation of the glass in our DFT code, 6 runs (112 atoms): 161 to 542 s each on 16 vCPUs (AMD EPYC).", "levels of the glass in our DFT code, once with HSE06 and twice with dielectric-dependent PBE0, 6 runs (112 atoms): 300 to 754 s each on 16 vCPUs (AMD EPYC, Intel Xeon).", "melt and quench of the insulator on the channel with PET-MAD, 10 runs (295 atoms): 721 to 1,666 s each on 16 vCPUs (AMD EPYC, Intel Xeon).", "r²SCAN relaxation of the stack in our DFT code, 10 runs (385 atoms): 382 to 827 s each on 16 vCPUs (AMD EPYC, Intel Xeon)."]}